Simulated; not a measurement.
{"formula": "CsTi2Cl7", "space_group": "P2_1/m", "property": "phonon spectrum", "method": {"name": "harmonic phonons by finite displacements in r²SCAN+U+rVV10", "program": "The DFT code for the forces and phonopy 4.13 for the interpolation, with our own scripts for the force constants and sums", "known_error": "In our tests of r²SCAN on magnetic insulators, mostly with a U, the highest optical frequency at Γ, without any longitudinal shift, was typically 1% from the measured one and at worst 35% (17 crystals), and the entropy, which lacks the spins' part, up to 22% too low (4)."}, "notes": ["The force constants are from frozen waves at 8 distinct wavevectors, on a superlattice that is at least 12 Å across.", "The LO–TO splitting is from Born charges and ε∞ found by perturbation theory with PBEsol+U, on the crystal as relaxed in PBEsol+U, with a U of 4 eV on Ti, so the longitudinal modes and the highest frequency are less sure than the rest.", "The optical frequencies at Γ are without the shift of the longitudinal modes.", "The sums over the modes are given whether or not the crystal survives to each temperature, and leave out anharmonicity, thermal expansion and the spins' part.", "An instability between the calculated wavevectors could be missed, as could a weak one to a uniform strain.", "The Debye temperature is that of a Debye spectrum with the same mean frequency, and can lie far from the usual one, which rests on the sound waves.", "The dispersion's lines are in the reciprocal axes of the conventional cell, and run from Γ up to the wave that doubles the primitive cell. A point with * is interpolated, which is least sure for the lowest branches, and can make a real mode imaginary. At ζ = 0 the longitudinal modes have their shift for that direction.", "Wavevectors q are in the reciprocal axes of the conventional cell.", "The remaining notes are on the crystal's structure and ground state.", "In our tests on five chlorides and bromides, the gap in r²SCAN with a U was up to 1.5 eV too narrow.", "r²SCAN+U+rVV10 can choose the wrong magnetic order, or give one to a crystal that really has none.", "A U can give moments to a compound with one d electron that really has none, as it does the metal SrVO₃, and VO₂, whose ions really pair."], "caution": "The crystal's structure or ground state is in some doubt; see the notes after the results.", "values": {"has_imaginary_modes": false, "highest_frequency_cm-1": 431, "optical_frequencies_at_gamma_cm-1": [42, 42, 44, 50, 54, 55, 61, 63, 70, 74, 83, 86, 88, 90, 94, 107, 109, 115, 115, 116, 124, 129, 134, 135, 137, 147, 150, 164, 169, 172, 178, 183, 185, 193, 194, 198, 202, 228, 229, 235, 236, 248, 252, 261, 273, 287, 287, 294, 306, 322, 322, 334, 340, 361, 382, 399, 404], "highest_longitudinal_frequency_at_gamma_cm-1": 431, "frequencies_at_zone_boundary_cm-1": {"q = (0, 1/2, 0)": [23, 23, 25, 25, 46, 46, 52, 52, 57, 57, 64, 64, 82, 82, 88, 88, 90, 90, 106, 106, 115, 115, 121, 121, 126, 126, 140, 140, 148, 148, 170, 170, 179, 179, 185, 185, 191, 191, 200, 200, 230, 230, 232, 232, 261, 261, 268, 268, 287, 287, 310, 310, 328, 328, 332, 332, 386, 386, 402, 402], "q = (1/2, 0, 0)": [27, 37, 43, 46, 49, 49, 54, 56, 61, 64, 69, 72, 76, 78, 84, 87, 89, 96, 99, 102, 110, 111, 113, 124, 129, 133, 134, 137, 146, 152, 166, 170, 174, 180, 183, 184, 193, 194, 196, 205, 229, 232, 233, 235, 249, 251, 259, 275, 285, 288, 300, 307, 313, 315, 333, 360, 368, 374, 392, 413], "q = (0, 0, 1/2)": [31, 38, 39, 40, 44, 52, 57, 59, 59, 62, 67, 68, 75, 77, 83, 87, 95, 99, 103, 103, 113, 120, 125, 127, 128, 129, 132, 135, 143, 152, 163, 170, 172, 180, 183, 185, 192, 193, 198, 203, 228, 230, 236, 241, 250, 251, 257, 274, 285, 287, 297, 306, 315, 329, 336, 343, 364, 381, 398, 423], "q = (0, 1/2, 1/2)": [35, 35, 46, 46, 50, 50, 55, 55, 61, 61, 68, 68, 71, 71, 92, 92, 96, 96, 104, 104, 116, 116, 124, 124, 126, 126, 135, 135, 142, 142, 170, 170, 182, 182, 184, 184, 190, 190, 201, 201, 229, 229, 237, 237, 255, 255, 268, 268, 286, 286, 294, 294, 326, 326, 336, 336, 373, 373, 411, 411], "q = (1/2, 0, 1/2)": [35, 37, 46, 47, 48, 50, 53, 63, 65, 66, 69, 69, 74, 82, 85, 87, 91, 96, 108, 109, 110, 117, 122, 125, 126, 127, 131, 131, 143, 152, 164, 170, 172, 180, 184, 184, 193, 194, 196, 206, 228, 231, 235, 240, 248, 251, 257, 275, 284, 286, 299, 303, 313, 320, 333, 357, 367, 376, 399, 405], "q = (1/2, 1/2, 0)": [36, 36, 41, 41, 49, 49, 59, 59, 64, 64, 70, 70, 73, 73, 88, 88, 91, 91, 102, 102, 111, 111, 119, 119, 125, 125, 138, 138, 145, 145, 171, 171, 180, 180, 184, 184, 192, 192, 200, 200, 231, 231, 232, 232, 257, 257, 268, 268, 285, 285, 290, 290, 325, 325, 344, 344, 373, 373, 402, 402], "q = (1/2, 1/2, 1/2)": [41, 41, 45, 45, 48, 48, 57, 57, 66, 66, 67, 67, 73, 73, 93, 93, 96, 96, 107, 107, 115, 115, 121, 121, 125, 125, 132, 132, 141, 141, 170, 170, 181, 181, 184, 184, 191, 191, 201, 201, 230, 230, 236, 236, 255, 255, 268, 268, 283, 283, 288, 288, 328, 328, 343, 343, 374, 374, 400, 400]}, "dispersion_cm-1": {"(ζ, 0, 0)": {"ζ = 0": [0, 0, 0, 42, 42, 44, 50, 54, 61, 63, 64, 70, 74, 83, 86, 88, 91, 94, 107, 109, 115, 116, 116, 124, 129, 134, 135, 137, 147, 150, 165, 169, 173, 178, 183, 185, 193, 195, 198, 202, 228, 229, 235, 236, 248, 252, 261, 273, 287, 288, 294, 306, 322, 325, 334, 358, 361, 382, 399, 414], "ζ = 1/4*": [19, 21, 37, 44, 46, 46, 49, 57, 61, 63, 66, 71, 73, 82, 85, 89, 89, 95, 104, 105, 113, 114, 114, 124, 129, 133, 134, 137, 146, 151, 165, 169, 173, 179, 183, 185, 193, 194, 197, 204, 227, 231, 235, 235, 248, 251, 260, 274, 286, 288, 296, 308, 317, 321, 334, 358, 364, 378, 395, 413], "ζ = 1/2": [27, 37, 43, 46, 49, 49, 54, 56, 61, 64, 69, 72, 76, 78, 84, 87, 89, 96, 99, 102, 110, 111, 113, 124, 129, 133, 134, 137, 146, 152, 166, 170, 174, 180, 183, 184, 193, 194, 196, 205, 229, 232, 233, 235, 249, 251, 259, 275, 285, 288, 300, 307, 313, 315, 333, 360, 368, 374, 392, 413]}, "(0, ζ, 0)": {"ζ = 0": [0, 0, 0, 42, 42, 44, 50, 55, 55, 61, 65, 70, 74, 83, 86, 88, 90, 94, 107, 109, 115, 115, 116, 124, 129, 134, 135, 146, 147, 150, 164, 169, 173, 178, 183, 185, 194, 195, 198, 202, 228, 229, 235, 236, 252, 261, 261, 287, 287, 294, 303, 309, 322, 322, 334, 340, 382, 390, 399, 404], "ζ = 1/4*": [11, 13, 27, 35, 37, 49, 50, 53, 54, 60, 61, 76, 79, 80, 86, 87, 91, 93, 106, 107, 114, 115, 118, 124, 126, 131, 136, 144, 147, 149, 167, 169, 176, 178, 183, 186, 191, 194, 199, 202, 229, 229, 233, 234, 257, 261, 261, 283, 287, 287, 306, 316, 317, 327, 333, 337, 383, 389, 400, 404], "ζ = 1/2": [23, 23, 25, 25, 46, 46, 52, 52, 57, 57, 64, 64, 82, 82, 88, 88, 90, 90, 106, 106, 115, 115, 121, 121, 126, 126, 140, 140, 148, 148, 170, 170, 179, 179, 185, 185, 191, 191, 200, 200, 230, 230, 232, 232, 261, 261, 268, 268, 287, 287, 310, 310, 328, 328, 332, 332, 386, 386, 402, 402]}, "(0, 0, ζ)": {"ζ = 0": [0, 0, 0, 42, 42, 44, 50, 54, 55, 63, 70, 71, 74, 83, 86, 88, 90, 94, 107, 109, 115, 115, 116, 124, 129, 134, 135, 137, 147, 150, 164, 169, 174, 179, 183, 185, 193, 195, 198, 202, 228, 229, 235, 236, 248, 252, 261, 273, 287, 288, 294, 306, 322, 334, 334, 353, 361, 382, 399, 424], "ζ = 1/4*": [18, 19, 34, 43, 45, 48, 54, 55, 57, 64, 65, 69, 76, 80, 84, 89, 94, 96, 104, 106, 112, 118, 120, 126, 129, 132, 133, 136, 145, 151, 163, 169, 173, 179, 183, 185, 193, 194, 198, 203, 228, 230, 234, 239, 249, 251, 259, 274, 286, 287, 296, 306, 318, 331, 336, 349, 362, 381, 398, 423], "ζ = 1/2": [31, 38, 39, 40, 44, 52, 57, 59, 59, 62, 67, 68, 75, 77, 83, 87, 95, 99, 103, 103, 113, 120, 125, 127, 128, 129, 132, 135, 143, 152, 163, 170, 172, 180, 183, 185, 192, 193, 198, 203, 228, 230, 236, 241, 250, 251, 257, 274, 285, 287, 297, 306, 315, 329, 336, 343, 364, 381, 398, 423]}}, "density_of_states": {"bin_width_cm-1": 25, "percent_of_modes": [1, 9, 12, 9, 10, 9, 4, 11, 2, 7, 5, 6, 3, 4, 2, 3, 2, 0]}, "mean_frequency_cm-1": 175, "mean_frequency_by_element_cm-1": {"Cs": 52, "Ti": 233, "Cl": 176}, "debye_temperature_of_the_mean_frequency_K": 336, "widest_gap_cm-1": 20, "branch_groups": [{"branches": 30, "range_cm-1": [0, 152], "kinetic_energy_percent": {"Cl": 66, "Cs": 20, "Ti": 14}}, {"branches": 10, "range_cm-1": [163, 206], "kinetic_energy_percent": {"Cl": 88, "Ti": 12}}, {"branches": 4, "range_cm-1": [226, 241], "kinetic_energy_percent": {"Cl": 98}}, {"branches": 16, "range_cm-1": [248, 431], "kinetic_energy_percent": {"Cl": 59, "Ti": 41}}], "zero_point_energy_meV_per_atom": 32.5, "vibrational_free_energy_meV_per_atom": {"50 K": 32, "100 K": 27, "200 K": 5, "298 K": -26, "600 K": -166, "1000 K": -410}, "vibrational_entropy_J_per_K_mol_atoms": {"50 K": 5.4, "100 K": 13.6, "200 K": 26.5, "298 K": 35.4, "600 K": 52.1, "1000 K": 64.7}, "isochoric_heat_capacity_J_per_K_mol_atoms": {"50 K": 8.4, "100 K": 15.4, "200 K": 21.3, "298 K": 23.1, "600 K": 24.5, "1000 K": 24.8}, "isochoric_specific_heat_at_298_K_J_per_g_K": 0.485, "mean_on_site_force_constant_N_per_m": {"Cs": 24, "Ti": 192, "Cl": 82}, "rms_displacement_along_one_axis_at_298_K_Å": {"Cs": 0.166, "Ti": 0.127, "Cl": 0.149}, "rms_displacement_along_one_axis_at_0_K_Å": {"Cs": 0.052, "Ti": 0.05, "Cl": 0.062}, "rms_displacement_by_axis_at_298_K_Å": {"Cs": {"a": 0.174, "b": 0.165, "c": 0.16}, "Ti": {"a": 0.13, "b": 0.114, "c": 0.135}, "Cl": {"a": 0.152, "b": 0.141, "c": 0.155}}}, "structure": {"cell": {"a": 6.27, "b": 11.711, "c": 7.209, "beta": 90.96}, "sites": [["Cs", "2e", 0.0585, 0.25, 0.3627], ["Ti", "4f", 0.4054, 0.1102, 0.8546], ["Cl", "2e", 0.1062, 0.25, 0.8644], ["Cl", "2e", 0.5621, 0.25, 0.6363], ["Cl", "2e", 0.5544, 0.25, 0.0891], ["Cl", "4f", 0.2503, 0.004, 0.6264], ["Cl", "4f", 0.2647, 0.5006, 0.1132]], "relaxed_in": "r²SCAN+U+rVV10 (U = 1.4 eV on Ti)", "starting_structure": "a calculated one from the Materials Project"}, "ground_state": {"method": "r²SCAN+U+rVV10", "program": "dft", "energy_above_hull_meV_per_atom": 7, "magnetic_order": "antiferromagnetic"}, "notes_on_the_results": {"notes": ["The zone's boundary is listed only where a wave doubles the cell. The softest mode there has 49% of its kinetic energy on Cl, 35% on Cs and 17% on Ti.", "The forces are those of its calculated antiferromagnetic order at 0 K.", "The remaining notes are on the crystal's structure and ground state.", "The crystal lies 7 meV per atom above another structure of this formula, a measured one (COD 1540763) in space group P2/c."]}, "run_times": {"this_property": ["r²SCAN+U+rVV10 single point, 146 runs (spin-polarised): from 25 s (20 atoms, 48 k-points) to 4.9 min (40 atoms, 24 k-points) on 16 vCPUs, summing to 4.5 h.", "PBEsol+U single point, 4 runs (20 atoms, spin-polarised): from 23 s (12 k-points, light settings) to 39 s (16 k-points) on 4 vCPUs (Intel Xeon), summing to 2.0 min.", "PBEsol+U single point (20 atoms, 72 k-points, spin-polarised): 32 s on 16 vCPUs (Intel Xeon).", "PBEsol+U search for the lowest filling of the orbitals, 2 runs (20 atoms, 6 k-points, spin-polarised, light settings): 25 s to 1.8 min each on 4 vCPUs (Intel Xeon).", "PBEsol+U relaxation (20 atoms, 16 k-points, spin-polarised, 6 steps): 42 s on 16 vCPUs (Intel Xeon).", "PBEsol+U single point with band energies, 3 runs (20 atoms, 72 k-points, spin-polarised): from 30 s (bands at 17 k-points) to 1.7 min (bands at 42 k-points) on 16 vCPUs (Intel Xeon), summing to 2.8 min.", "PBEsol+U DFPT permittivity and Born charges with their ground state (20 atoms, 36 k-points, 144-point k-mesh for the field's response in a reduced basis, spin-polarised): 4.4 min on 16 vCPUs (Intel Xeon).", "phonopy, phonon spectrum and thermal properties from given force constants (20 atoms): 3 s on 4 vCPUs (AMD EPYC).", "phonopy, phonon density of states from given force constants (20 atoms): 2 s on 4 vCPUs (AMD EPYC).", "phonopy, phonon dispersion from given force constants (20 atoms): 1 s on 4 vCPUs (AMD EPYC).", "Together these used 75 vCPU-hours."]}}